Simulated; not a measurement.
{"series": "Capture at the levels of Pt_Ga in In₀.₅Ga₀.₅As, with In and Ga in alternate (001) planes (the real alloy is mostly random)", "what_changes": "the charge", "about": "These values are gathered from the members' own records, and the series may have further members that aren't given here. A pair of members is compared in the methods that have both. The methods disagree on it if two put it in opposite orders, each by more than any stated margin, and it's otherwise too close to tell if one is within that margin. Signs are counted likewise. A percentage is null where the mean size is within the margin. Agreement between methods doesn't show that they're right.", "quantities": [{"quantity": "the level above the valence band, in eV", "methods_and_checks": ["DFT, in supercells of 120 to 224 sites, with the screened hybrid HSE06, r²SCAN with 1/ε∞ of exact exchange (DD-r²SCAN), the middle-range hybrid HISS and plain r²SCAN. Each has its own band edges and its own curves, along the line between the two charges' minima. A small v is a vacancy. HSE06's levels passed their lab check, missing 55 measured ones, mostly in Si, Ge and GaN, by 0.13 eV on average (10% of the gap), while HISS's and r²SCAN's failed it. HSE06's differences within a host missed by 0.14 eV, nearly their own mean size, its only three in oxides were about 0.4 eV too shallow, and no gate oxide or silicon nitride was checked."], "members": [{"member": "(+1/0)", "note": "Its own record has further notes.", "HSE06": 0.16, "HISS": 0.16, "r²SCAN": 0.1}, {"member": "(0/-1)", "note": "It's outside the gap in r²SCAN.", "HSE06": 0.5, "DD-r²SCAN": 0.55, "HISS": 0.59}]}, {"quantity": "the mean of the two charges' relaxation energies, in eV", "methods_and_checks": ["DFT, in supercells of 120 to 224 sites, with the screened hybrid HSE06, r²SCAN with 1/ε∞ of exact exchange (DD-r²SCAN), the middle-range hybrid HISS and plain r²SCAN. Each has its own band edges and its own curves, along the line between the two charges' minima. A small v is a vacancy. These missed their lab check: 20 in HSE06, mostly in GaN, were too large by 0.17 eV on average (53% of their mean), as an offset and not a factor, though changes within a host were good to 28%."], "members": [{"member": "(+1/0)", "note": "Its own record has further notes.", "HSE06": 0.08, "DD-r²SCAN": 0.07, "HISS": 0.1, "r²SCAN": 0.06}, {"member": "(0/-1)", "HSE06": 0.16, "DD-r²SCAN": 0.15, "HISS": 0.18, "r²SCAN": 0.13}], "agreement": {"margin": 0.03, "all methods": {"on_each_member's_sign": {"agree": 2, "disagree": 0}, "on_each_pair's_order": {"disagree": 0}}, "DD-r²SCAN against HSE06": {"on_each_member's_sign": {"agree": 2, "disagree": 0}, "on_each_pair's_order": {"disagree": 0}, "mean_difference": -0.01, "mean_absolute_difference_as_percent_of_the_mean_size": 8.3, "mean_absolute_difference_in_changes_between_members_as_percent_of_their_mean_size": 0.0}, "HISS against HSE06": {"on_each_member's_sign": {"agree": 2, "disagree": 0}, "on_each_pair's_order": {"disagree": 0}, "mean_difference": 0.02, "mean_absolute_difference_as_percent_of_the_mean_size": 16.7, "mean_absolute_difference_in_changes_between_members_as_percent_of_their_mean_size": 0.0}, "r²SCAN against HSE06": {"on_each_member's_sign": {"agree": 2, "disagree": 0}, "on_each_pair's_order": {"disagree": 0}, "mean_difference": -0.025, "mean_absolute_difference_as_percent_of_the_mean_size": 20.8, "mean_absolute_difference_in_changes_between_members_as_percent_of_their_mean_size": 12.5}}}, {"quantity": "the classical barrier to capturing an electron, in eV, where the level is in the gap and the curves give one under 2.5", "methods_and_checks": ["DFT, in supercells of 120 to 224 sites, with the screened hybrid HSE06, r²SCAN with 1/ε∞ of exact exchange (DD-r²SCAN), the middle-range hybrid HISS and plain r²SCAN. Each has its own band edges and its own curves, along the line between the two charges' minima. A small v is a vacancy. These missed their lab check: half of 16 in HSE06 were 0.12 to 2.3 eV where the measured activation energy is under 0.09, so a high one doesn't show that the real capture is slow."], "members": [{"member": "(+1/0)", "note": "Its own record has further notes. HSE06's, DD-r²SCAN's and HISS's rest on an extended curve.", "r²SCAN": 0.07}, {"member": "(0/-1)", "HSE06": 0.0, "DD-r²SCAN": 0.0, "HISS": 0.09}]}, {"quantity": "the classical barrier to capturing a hole, in eV, where the level is in the gap and the curves give one under 2.5", "methods_and_checks": ["DFT, in supercells of 120 to 224 sites, with the screened hybrid HSE06, r²SCAN with 1/ε∞ of exact exchange (DD-r²SCAN), the middle-range hybrid HISS and plain r²SCAN. Each has its own band edges and its own curves, along the line between the two charges' minima. A small v is a vacancy. These missed their lab check: half of 16 in HSE06 were 0.12 to 2.3 eV where the measured activation energy is under 0.09, so a high one doesn't show that the real capture is slow."], "members": [{"member": "(+1/0)", "note": "Its own record has further notes. r²SCAN's rests on an extended curve.", "HSE06": 0.03, "DD-r²SCAN": 0.08, "HISS": 0.02, "r²SCAN": 0.01}, {"member": "(0/-1)", "note": "HSE06's, DD-r²SCAN's and HISS's rest on an extended curve."}]}]}